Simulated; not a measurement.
{"formula": "SrCaLaBiO6", "space_group": "Pc", "property": "orbital make-up of the electronic states", "method": {"name": "r²SCAN, with Löwdin's projections of the states", "program": "our DFT code", "known_error": "In our tests on 61 crystals, our DFT code and VASP agreed within 0.05 eV on a centre and 1 point on a share nine times in ten, but another choice of orbitals often changes a share by 10 to 60% of itself, and typically moves a centre by 0.1 eV, or by 0.3 for an early metal's d and 0.7 for a metal's p."}, "notes": ["Our DFT code projects the states on free atoms' orbitals, made orthogonal by Löwdin's method, and our own script averages over energy, so counts and shares are approximate.", "A shell's centre is the mean energy of the middle 80% of its filled states, over all its element's atoms, and its marks are the means around their 10% and 90% points. Its count includes its share of the bonds, so a formally empty shell has one too.", "What a shell has below the lowest energy that is counted, as in the 2s bands of N, O and F, is left out, so its count can be short.", "Energies are from the valence-band top, and states are counted down to −12 eV, or −17 for Bi 6s. A shell may have gaps between its marks, so its centre is a mean and needn't be a level. Weight in a distant band can pull a mark far out, and the centre too.", "The shares of the highest filled and the lowest empty state are means over any states that are degenerate with them. Those within 0.3 eV can differ, since a flatter band nearby can outweigh that state.", "The rest of the states lies in shells that aren't named, such as most elements' outer s, or in no orbital, as between the atoms. Most metals' empty p shells aren't projected on, so their neighbours' counts and shares take in part of that weight.", "The empty d shells of Sr and Ca are projected on for the shares, and not for the counts.", "The d shells of Sr, Ca and La are wide enough to take in part of the neighbours' states, so their weight in the filled states can be too high.", "The f shell of La is empty in the free atom, so its count is mixed in from other states, and its weight in the filled states depends much on the projection.", "These states are calculated without spin–orbit coupling, which would split Bi 6p.", "The remaining notes are on the crystal's structure and ground state.", "The gap in r²SCAN is typically 20 to 30% too narrow, by our tests."], "structure": {"cell": {"a": 5.848, "b": 6.068, "c": 10.244, "beta": 124.91}, "sites": [["Sr", "2a", 0, 0.2026, 0], ["Ca", "2a", 0.2636, 0.2455, 0.7499], ["La", "2a", 0.5267, 0.3075, 0.497], ["Bi", "2a", 0.7635, 0.2472, 0.2504], ["O", "2a", 0.1213, 0.2057, 0.4868], ["O", "2a", 0.4259, 0.301, 0.013], ["O", "2a", 0.5271, 0.0657, 0.3085], ["O", "2a", 0.632, 0.474, 0.8147], ["O", "2a", 0.8737, 0.0463, 0.6877], ["O", "2a", 0.9993, 0.4439, 0.201]], "relaxed_in": "r²SCAN", "starting_structure": "a calculated one from the Materials Project"}, "values": {"filled_shells": {"La 5d": {"electrons_per_atom": 1.2, "centre_eV": -1.78, "lower_mark_eV": -3.5, "upper_mark_eV": -0.7}, "La 4f": {"electrons_per_atom": 0.2, "centre_eV": -1.03, "lower_mark_eV": -2.9, "upper_mark_eV": -0.3}, "Bi 6s": {"electrons_per_atom": 1.0, "centre_eV": -7.98, "lower_mark_eV": -8.9, "upper_mark_eV": -7.9}, "Bi 6p": {"electrons_per_atom": 1.1, "centre_eV": -3.35, "lower_mark_eV": -3.6, "upper_mark_eV": -2.8}, "O 2p": {"electrons_per_atom": 5.1, "centre_eV": -1.26, "lower_mark_eV": -3.3, "upper_mark_eV": -0.3}}, "shares_within_0.3_eV_of_the_valence_band_top_percent": {"O 2p": 94, "Sr 4d": 1, "Ca 3d": 1, "La 5d": 1, "La 4f": 1, "the rest": 3}, "shares_within_0.3_eV_of_the_conduction_band_bottom_percent": {"O 2p": 47, "Bi 6s": 29, "Ca 3d": 5, "La 5d": 3, "La 4f": 2, "Sr 4d": 1, "the rest": 13}, "shares_of_the_highest_filled_state_percent": {"O 2p": 95, "Sr 4d": 1, "La 5d": 1, "the rest": 3}, "shares_of_the_lowest_empty_state_percent": {"O 2p": 44, "Bi 6s": 22, "La 4f": 2, "the rest": 31}}, "ground_state": {"method": "r²SCAN", "program": "our DFT code", "energy_above_hull_meV_per_atom": 0, "magnetic_order": "none"}, "run_times": {"this_property": ["Our DFT code, r²SCAN single point with density of states, 2 runs (20 atoms, 60 k-points, 630-point k-mesh for the density of states): 73 to 74 s each on 16 vCPUs (AMD EPYC).", "Of these, the runs added for the analysis of the shells (methods run: r²SCAN) used 20 vCPU-minutes.", "Of these, the runs added for the analysis of the band edges (methods run: r²SCAN) used 19 vCPU-minutes.", "A calculation may also rest on runs that weren't added for it."]}}